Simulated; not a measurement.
{"formula": "Y2NiAlO6", "space_group": "P2_1/c", "property": "surface energy and band edges", "of": {"face": "(0 1 0)", "termination": "O, with O at 0.08 Å and Y at 0.69 Å beneath it as cut"}, "method": {"name": "r²SCAN+U (U = 2.4 eV on Ni) on a slab, with HSE06 for the band edges that are marked so", "program": "dft", "known_error": "Magnets with a gap are untested, and on ten faces of other crystals ionisation energies were on average 0.8 eV too low in r²SCAN and 0.4 eV off in HSE06, and up to 1.7 and 1.1 too low. No slab in those tests had a U."}, "notes": ["The slab was started in the crystal's magnetic order, and no other was tried at the face.", "The moments are sizes, for each element's outermost atoms, however deep those lie. Each is within a sphere whose radius is about 0.4 of its atom's shortest bond, so a change in that bond at the face changes the value by that alone.", "The cut breaks 15.9 Y–O (2.31 to 2.46 Å), 5.3 Al–O (1.99 Å) and 5.3 Ni–O (2.10 Å) bonds per nm², for the two new faces together.", "In the slab's middle, the orbitals that have a U started from the crystal's own filling. Near its faces they went on from a thinner slab's, which had started from that too. The free atoms were slightly shaken. The outer ions' other fillings weren't searched, and one may lie lower.", "The slab is bare and stoichiometric. A learned potential (PET-OMat) chose its cut and starting positions, from which r²SCAN+U relaxed it, with its middle held. A reconstruction may have been missed.", "The remaining notes are on the crystal's structure and ground state.", "In our tests on oxides, the gap in r²SCAN with a U missed measured ones by 0.5 eV on average, and was about as often too wide as too narrow.", "r²SCAN+U can choose the wrong magnetic order, or give one to a crystal that really has none."], "caution": "Some of these results are doubtful; see the notes after them.", "values": {"surface_energy_J_per_m2": 1.44, "ionisation_energy_eV": 6.36, "electron_affinity_eV": 5.52, "ionisation_energy_hse06_eV": 7.17, "electron_affinity_hse06_eV": 4.85, "gap_at_face_eV": 0.84, "tensile_surface_stress_averaged_over_directions_N_per_m": 0.2, "outer_atoms_move_out_from_slab_middle_A": {"O": -0.18}, "moment_within_spheres_of_topmost_atoms_μB": {"Ni": 0.99}, "their_moment_within_spheres_in_the_crystal_μB": {"Ni": 1.02}}, "structure": {"cell": {"a": 5.183, "b": 5.545, "c": 8.946, "beta": 125.41}, "sites": [["Y", "4e", 0.2316, 0.0727, 0.7492], ["Ni", "2a", 0, 0, 0], ["Al", "2d", 0.5, 0, 0.5], ["O", "4e", 0.1615, 0.1825, 0.452], ["O", "4e", 0.2569, 0.6974, 0.4528], ["O", "4e", 0.3445, 0.0248, 0.2491]], "relaxed_in": "r²SCAN+U (U = 2.4 eV on Ni)", "starting_structure": "a calculated one from the Alexandria database", "slab": {"atoms": 60, "thickness_A": 16.6, "surface_cell": {"a": 5.18, "b": 7.29, "gamma": 90.0}}}, "ground_state": {"method": "r²SCAN+U", "program": "dft", "energy_above_hull_meV_per_atom": 32, "magnetic_order": "ferromagnetic", "kind_of_order_is_decided_in_this_method": false}, "notes_on_the_results": {"notes": ["In HSE06 the crystal and the slab may have their open shells in different states, so its band edges are less sure.", "The remaining notes are on the crystal's structure and ground state.", "The magnetic order is undecided, since the lowest states are too close to rank with confidence.", "The gap depends on the order: in r²SCAN+U and on the same k-points, another state, with opposed spins and no net moment, has a gap that is 0.19 eV wider."]}, "run_times": {"this_property": ["The learned potential PET-OMat, first guess at the structure, which DFT may not use (20 atoms): 15 s on 4 vCPUs (AMD EPYC).", "The learned potential PET-OMat, screening and relaxations of candidate slabs, 4 runs: from 89 s (at most 96 atoms, 1 face) to 3.8 min (at most 96 atoms, 14 faces) on 16 vCPUs, summing to 9.0 min.", "r²SCAN+U relaxation in a fixed cell, 8 runs (spin-polarised): from 29 s (20 atoms, 156 k-points, 5 steps) to 5.3 min (120 atoms, 12 k-points, cell with vacuum, 6 steps) on 16 vCPUs, summing to 19 min.", "r²SCAN+U single point, 15 runs (spin-polarised): from 10 s (20 atoms, 168 k-points) to 5.5 min (60 atoms, 110 k-points, cell with vacuum) on 16 vCPUs, summing to 22 min.", "r²SCAN+U single point with band energies, 3 runs (spin-polarised): from 6 s (20 atoms, 96 k-points, bands at 1 k-point) to 5.3 min (120 atoms, 18 k-points, bands at 22 k-points, cell with vacuum) on 16 vCPUs (AMD EPYC), summing to 7.0 min.", "r²SCAN+U single point with band energies (20 atoms, 36 k-points, bands at 1 k-point, spin-polarised): 8 s on 4 vCPUs (AMD EPYC).", "HSE06 single point with band energies (20 atoms, 36 k-points, bands at 5 k-points, spin-polarised): 56 s on 16 vCPUs (Intel Xeon).", "HSE06 single point (40 atoms, 12 k-points, spin-polarised, cell with vacuum): 24 min on 16 vCPUs (AMD EPYC).", "HSE06 single point (80 atoms, 6 k-points, spin-polarised, cell with vacuum): 54 min on 32 vCPUs (AMD EPYC).", "Together these used 51 vCPU-hours.", "These runs were for 4 cuts of its faces together."]}}